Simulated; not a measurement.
{"formula": "CaPtGe2", "space_group": "Cmcm", "property": "Bader charges", "method": {"name": "r²SCAN, with Bader's analysis of the density", "program": "our DFT code", "known_error": "In our tests on over 100 crystals, our DFT code's and VASP's mean charges of an element differed by 0.01 e in the median, and by about 0.3 e at most, in perchlorates, where our DFT code's match a calculation with all the electrons."}, "notes": ["Sites are numbered by element in the order of the structure's list, and are given only where an element's atoms differ by 0.05 e or more.", "A Bader charge is not an oxidation state: in a salt it's usually smaller, and in an alloy it also counts how the atoms share the space.", "Our own script averages the atoms' charges, and gives any maximum of the density on a bond between two like atoms of a non-metal or metalloid to those atoms.", "Electrons between the atoms, as in an electride, count as an atom's unless the density has a maximum there.", "The values leave out spin–orbit coupling.", "The remaining notes are on the crystal's structure and ground state.", "A crystal with this formula and space group has been made, but this one began from another, predicted structure, and needn't have the same arrangement of atoms."], "caution": "The crystal's structure or ground state is in some doubt; see the notes after the results.", "values": {"mean_charges_e": {"Ca": 1.44, "Pt": -1.3, "Ge": -0.07}, "charges_of_unlike_sites_e": {"Ge1": -0.51, "Ge2": 0.37}, "mean_basin_volumes_Å3": {"Ca": 14.2, "Pt": 25.3, "Ge": 21.0}}, "structure": {"cell": {"a": 4.386, "b": 17.991, "c": 4.13}, "sites": [["Ca", "4c", 0, 0.1068, 0.25], ["Pt", "4c", 0, 0.3251, 0.25], ["Ge", "4c", 0, 0.4608, 0.25], ["Ge", "4c", 0, 0.7532, 0.25]], "relaxed_in": "r²SCAN", "starting_structure": "a calculated one from the Alexandria database"}, "ground_state": {"method": "r²SCAN", "program": "our DFT code", "energy_above_hull_meV_per_atom": 33, "magnetic_order": "none"}, "notes_on_the_results": {"notes": ["The remaining notes are on the crystal's structure and ground state.", "The crystal lies 33 meV per atom above another structure of this formula, one from the Materials Project in space group Immm."]}, "run_times": {"this_property": ["Our DFT code, r²SCAN single point with Bader charges (8 atoms, 512 k-points): 37 s on 4 vCPUs (Intel Xeon)."]}}